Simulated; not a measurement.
{"formula": "Cu2HgSiSe2S2", "space_group": "Fmm2", "property": "point defect", "of": {"defect": "Al on Si's site"}, "method": {"name": "r²SCAN supercell at one k-point, searched from several starting structures in PBEsol, corrected for its size, and set against HSE06's band edges", "program": "VASP 6.6.1, with our DFT code for the band edges and the permittivity, and pydefect 0.10.1 for the correction", "known_error": "Twenty-four acceptors' levels were 0.26 eV from measured ones on average, and mostly too deep; formation energies were 0.5 eV off for Schottky and Frenkel pairs, nearly all in halides, and a like calculation of neutral oxygen vacancies was 0.8 eV off."}, "notes": ["Charges from +1 to −1 were calculated, in a supercell of 48 atoms whose images lie 10.3 Å apart. There, at one mean-value k-point, away from Γ, VASP relaxed eight defect structures with PBEsol, and then, with r²SCAN, the best at each charge that the defect held. A relaxation stops, often at its first step in the second functional, once it is predicted to gain under 4 meV more in the first or 8 meV in the second, and that gain is counted. One that runs out of steps may have up to 50 meV left. The size correction (after Kumagai and Oba) uses a static permittivity of 10.9 to 17.2 by axis, from our DFT code's perturbation theory with r²SCAN. That functional gives this crystal a direct gap of only 0.53 eV, so the permittivity is a rough one, from a coarse k-mesh that avoids the points of high symmetry.", "Only the nearest neighbours are listed, so longer bonds may be left out.", "The remaining notes are on the crystal's structure and ground state.", "r²SCAN puts Cu's and Ag's filled d levels too high, so such a compound's gap is typically 0.6 to 1.1 eV too narrow, and can close."], "structure": {"cell": {"a": 7.92, "b": 7.962, "c": 10.574}, "sites": [["Cu", "8b", 0.25, 0.25, 0], ["Hg", "4a", 0, 0, 0.2376], ["Si", "4a", 0, 0, 0.7272], ["Se", "8c", 0, 0.2195, 0.8681], ["S", "8d", 0.2167, 0, 0.6043]], "relaxed_in": "r²SCAN", "starting_structure": "a calculated one from the Open Quantum Materials Database"}, "values": {"host_band_gap_eV": 1.32, "stable_charges": [0, -1], "transition_levels": [{"charges": "0/-1", "above_valence_band_eV": 0.04, "below_conduction_band_eV": 1.28, "kind": "shallow acceptor"}], "formation_energy_with_fermi_level_at_valence_band_top_eV": {"0": 1.22, "-1": 1.26}, "formation_energy_with_fermi_level_in_mid_gap_eV": 0.6, "growth_for_these_energies": {"favours_the_defect": "most", "chemical_potentials_from_elements_at_0_K_eV": {"Al": -2.04, "Si": -0.55}, "in_equilibrium_with": ["the phases into which the crystal would decompose, in its place", "elemental Hg", "solid HgSe from the Materials Project", "solid Cu₅Si₂S₇ (structure by analogy)", "solid Hg₂SiSe₄ (structure by analogy)", "solid Cu₂HgSiSe₄ from the Materials Project", "solid CuAlS₂ from the Materials Project"]}}, "ground_state": {"method": "r²SCAN", "program": "our DFT code", "energy_above_hull_meV_per_atom": 23, "magnetic_order": "none"}, "notes_on_the_results": {"notes": ["Aligned by the mean electrostatic potential, HSE06's valence-band top lies 0.66 eV below r²SCAN's, and its conduction-band bottom 0.12 eV above r²SCAN's, whose gap is 0.54 eV with the supercell's settings. These values leave out spin–orbit coupling, which hardly changes the ground state's gap. Unless it is said below, a deep level stays put while those edges move, so its depth changes by that edge's shift.", "The level (0/−1) is shallow: no deeper state of its hole was found by a search that began in PBEsol, and a hydrogen-like model with a calculated band mass of 0.54 free-electron masses binds it by roughly 0.038 eV.", "At a charge of −1, it has 2 S at 2.24 Å and 2 Se at 2.37 Å, where Si had 2 S at 2.15 Å and 2 Se at 2.30 Å.", "These energies put the crystal 23 meV per atom above its competing phases of other formulas, which is within the functional's error, so it is taken as level with them, which narrows the chemical potentials' range or fixes them.", "With the Fermi level less than 0.06 eV below the conduction-band bottom its energy is below zero, so it would form until it had pushed the Fermi level back."]}, "run_times": {"this_property": ["Our DFT code, r²SCAN single point (8 atoms, 4×4×4 k-mesh): 5 s on 4 vCPUs (AMD EPYC).", "Our DFT code, HSE06 single point with band energies (8 atoms, 5×5×5 k-mesh, bands at 2 k-points): 83 s on 16 vCPUs (AMD EPYC).", "Our DFT code, r²SCAN single point with band energies (8 atoms, 5×5×5 k-mesh, bands at 4 k-points): 11 s on 4 vCPUs (AMD EPYC).", "Our DFT code, r²SCAN DFPT permittivity and Born charges with their ground state (8 atoms, 4×4×4 k-mesh): 7.1 min on 4 vCPUs (AMD EPYC).", "Our DFT code, r²SCAN DFPT Γ-point phonons with their ground state (8 atoms, 4×4×4 k-mesh): 27 s on 16 vCPUs (AMD EPYC).", "pydefect, finite-size charge corrections, 7 runs: 2 to 3 s each on 4 vCPUs (AMD EPYC), summing to 18 s.", "Its runs, timed or not, include those on the perfect crystal, and any on an element, but not those behind its hull of competing phases."]}}